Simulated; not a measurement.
{"formula": "AcCl3", "space_group": "P6_3/m", "property": "point defect", "of": {"defect": "interstitial Cl"}, "method": {"name": "HSE06 supercell at one k-point, with the atoms held where r²SCAN+rVV10 left them after a search in PBEsol, and corrected for its size", "program": "VASP 6.6.1, with our DFT code for the band gap and the permittivities, and pydefect 0.10.1 for the correction", "known_error": "This sort of defect wasn't checked systematically, but donors' levels deeper than 0.1 eV were 0.3 eV from measured ones on average, and anion vacancies' 0.5 eV."}, "notes": ["Charges from +3 to −1 were calculated, in a supercell of 48 atoms whose images lie 11.9 Å apart. There, at one mean-value k-point, away from Γ, VASP relaxed 16 defect structures with PBEsol, and then, with r²SCAN+rVV10, the best at each charge that the defect held. A relaxation stops, often at its first step in the second functional, once it is predicted to gain under 4 meV more in the first or 8 meV in the second, and that gain is counted. One that runs out of steps may have up to 50 meV left. The size correction (after Kumagai and Oba) uses a static permittivity of 7.0 to 9.3 by axis.", "Each charge's spin was chosen at a k-point that splits degenerate levels, and in PBEsol unless another came close there, so a higher one may be the true one. Only the nearest neighbours are listed, so longer bonds may be left out.", "The remaining notes are on the crystal's structure and ground state.", "The gap of a halide in r²SCAN+rVV10 is typically 25 to 35% too narrow, by our tests."], "caution": "Some of these results are doubtful; see the notes after them.", "values": {"host_band_gap_eV": 6.37, "stable_charges": null, "transition_levels": [{"charges": "+3/+1", "above_valence_band_eV": null, "below_conduction_band_eV": null}, {"charges": "+1/0", "above_valence_band_eV": 1.94, "below_conduction_band_eV": 4.43}, {"charges": "0/-1", "above_valence_band_eV": 3.02, "below_conduction_band_eV": 3.35}]}, "structure": {"cell": {"a": 7.615, "c": 4.553}, "sites": [["Ac", "2c", "1/3", "2/3", 0.25], ["Cl", "6h", 0.3861, 0.0867, 0.25]], "relaxed_in": "r²SCAN+rVV10", "starting_structure": "a measured one from the Crystallography Open Database"}, "ground_state": {"method": "r²SCAN+rVV10", "program": "our DFT code", "energy_above_hull_meV_per_atom": 0, "magnetic_order": "none"}, "notes_on_the_results": {"notes": ["VASP then ran HSE06 on five of the defect's structures and on the perfect cell, with the atoms held. Those are the states that were stable in r²SCAN or might become so, and the hybrid hasn't tested any other charge. The valence-band top is the perfect cell's highest level, moved by r²SCAN's step from its k-point to the true top, and the gap of 6.4 eV is HSE06's by our DFT code. These values leave out spin–orbit coupling, which narrows the ground state's gap by 0.05 eV.", "The study in r²SCAN has these doubts. At a charge of +3, but for the move of the valence-band top to HSE06's, holes are bound hardly more deeply than in the perfect crystal, if at all, and may lie on the host. So that charge isn't counted. Whether a charge more positive than +1 is stable isn't known, since that turns on an energy that this method can't give. The hybrid ran only on its structures, so a level beside a charge of +3 isn't settled here either.", "As the Fermi level rises through the gap, the defect's charge seems to go from +3 to +1, then 0, then −1. (+3/+1) isn't settled, and came out 0.28 eV above the valence-band top and 6.09 eV below the conduction-band bottom. It takes more than one electron at once (negative U), and there the charge +2 lies 0.59 eV higher. (+1/0) lies 1.94 eV above the valence-band top and 4.43 eV below the conduction-band bottom. (0/−1) lies 3.02 eV above the valence-band top and 3.35 eV below the conduction-band bottom.", "Counting from the valence-band top, the study from r²SCAN+rVV10's energies, in the same gap, has (+3/+1) at 0.23 eV; (+1/0) at 1.88 eV; (0/−1) at 3.17 eV. Not all of that study's levels are settled.", "At a charge of −1, it has 1 Ac at 2.86 Å and 4 Cl at 2.89 to 3.14 Å. At a charge of 0, with one unpaired electron and 72% of the atoms' spin on one Cl, it has 4 Cl at 2.69 to 3.25 Å. At a charge of +1, it has 2 Cl at 2.17 to 2.38 Å. At a charge of +3, it has 2 Cl at 2.21 to 2.34 Å, and one Cl atom has moved 1.8 Å off its site.", "At a charge of +3, HSE06 leaves a force of 0.9 eV/Å, net of any in the perfect cell, on an atom, so that state might gain up to some tenths of an eV by relaxing.", "That near the valence-band top, and at so high a charge, (+3/+1) may not lie in the gap at all, given the error of the correction for the cell's size. The search stops at a charge of +3, though the defect has more electrons to lose. So a level may be missing where the Fermi level is low.", "HSE06 often makes so wide a gap too narrow, by a few tenths of an eV or, in the widest, by over 2 eV, so levels may lie further from one edge or both than is given, and one just inside the true gap may be missed.", "The remaining notes are on the crystal's structure and ground state.", "Learned potentials relaxed some other structures of this formula and put them higher, and DFT didn't calculate them, so one may still be lower."]}, "run_times": {"this_property": ["Our DFT code, r²SCAN single point, 2 runs (8 atoms): 4 s (45 k-points) and 9 s (200 k-points) on 4 vCPUs (AMD EPYC).", "Our DFT code, r²SCAN single point with band energies, 3 runs (8 atoms): from 4 s (45 k-points, bands at 11 k-points) to 10 s (112 k-points, bands at 4 k-points) on 4 vCPUs (AMD EPYC), summing to 23 s.", "Our DFT code, HSE06 single point with band energies (8 atoms, 36 k-points, bands at 1 k-point): 40 s on 16 vCPUs (AMD EPYC).", "Our DFT code, r²SCAN DFPT Γ-point phonons, permittivity and Born charges with their ground state (8 atoms, 45 k-points, 96-point k-mesh for the field's response in a reduced basis, 640-point k-mesh for the sum of the electric susceptibility): 2.0 min on 16 vCPUs (AMD EPYC).", "pydefect, finite-size charge corrections, 22 runs: 2 to 3 s each on 4 vCPUs (Intel Xeon), summing to 47 s.", "Its runs, timed or not, include those on the perfect crystal, and the semilocal search for the defect's structures."]}}